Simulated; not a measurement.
{"series": "H on N's site in β-Si3N4, at each charge, as a scatterer of heat", "what_changes": "the charge", "about": "These values are gathered from the members' own records, and the series may have further members that aren't given here. A pair of members is compared in the methods that have both. The methods disagree on it if two put it in opposite orders, each by more than any stated margin, and it's otherwise too close to tell if one is within that margin. Signs are counted likewise. A percentage is null where the mean size is within the margin. Agreement between methods doesn't show that they're right.", "quantities": [{"quantity": "the thermal resistivity that 1e20 defects per cm³ add at 300 K, in m K/kW", "methods_and_checks": ["Each value is from VASP's force constants in that method, our T-matrix for one defect, and phono3py's Boltzmann equation, with our own sum over the three lowest branches. HSE06 and PBEsol take part of their force constants from r²SCAN, so the three aren't independent. Scattering by free carriers is left out, and for dopants that give them the measured added resistivity is typically four times r²SCAN's. For other impurities r²SCAN's is typically off by a factor of 1.6, either way. Both missed our pass mark of 1.5. Defects nearly always lower the conductivity, so the tally of signs says little here."], "members": [{"member": "a charge of +2", "note": "It's rough in every method, for a reason that its own record gives. It's at 2c (0.3333, 0.6667, 0.25). Our conductivity of pure β-Si3N4 is 1.5 to 2 times the measured one.", "r²SCAN": 4.84, "HSE06": 5.44, "PBEsol": 6.19}, {"member": "a charge of 0", "note": "It's rough in every method, for a reason that its own record gives. It's at 2c (0.3333, 0.6667, 0.25). In r²SCAN the guest has moved 0.7 Å off the site of the N that it replaces, so it isn't a plain substitution. Our conductivity of pure β-Si3N4 is 1.5 to 2 times the measured one.", "r²SCAN": 7.74, "HSE06": 7.25, "PBEsol": 9.11}, {"member": "a charge of −2", "note": "It's rough in HSE06 and PBEsol, for a reason that its own record gives. It's at 2c (0.3333, 0.6667, 0.25). In r²SCAN the guest has moved 1.2 Å off the site of the N that it replaces, so it isn't a plain substitution, and is more like an interstitial beside a vacancy. Our conductivity of pure β-Si3N4 is 1.5 to 2 times the measured one.", "r²SCAN": 5.08, "HSE06": 5.37, "PBEsol": 6.36}], "agreement": {"all methods": {"on_each_member's_sign": {"agree": 3, "disagree": 0}, "on_each_pair's_order": {"agree": 2, "disagree": 1}}, "HSE06 against r²SCAN": {"on_each_member's_sign": {"agree": 3, "disagree": 0}, "on_each_pair's_order": {"agree": 2, "disagree": 1}, "mean_difference": 0.133, "mean_absolute_difference_as_percent_of_the_mean_size": 7.8, "mean_absolute_difference_in_changes_between_members_as_percent_of_their_mean_size": 37.6}, "PBEsol against r²SCAN": {"on_each_member's_sign": {"agree": 3, "disagree": 0}, "on_each_pair's_order": {"agree": 3, "disagree": 0}, "mean_difference": 1.33, "mean_absolute_difference_as_percent_of_the_mean_size": 22.7, "mean_absolute_difference_in_changes_between_members_as_percent_of_their_mean_size": 3.1}}}, {"quantity": "the fall in the conductivity, as a mean over directions, at 300 K with 1e20 defects per cm³, in per cent", "methods_and_checks": ["Each value is from VASP's force constants in that method, our T-matrix for one defect, and phono3py's Boltzmann equation, with our own sum over the three lowest branches. HSE06 and PBEsol take part of their force constants from r²SCAN, so the three aren't independent. Scattering by free carriers is left out, and for dopants that give them the measured added resistivity is typically four times r²SCAN's. For other impurities r²SCAN's is typically off by a factor of 1.6, either way. Both missed our pass mark of 1.5. Defects nearly always lower the conductivity, so the tally of signs says little here."], "members": [{"member": "a charge of +2", "note": "It's rough in every method, for a reason that its own record gives. It's at 2c (0.3333, 0.6667, 0.25). Our conductivity of pure β-Si3N4 is 1.5 to 2 times the measured one.", "r²SCAN": 50.2, "HSE06": 53.0, "PBEsol": 50.5}, {"member": "a charge of 0", "note": "It's rough in every method, for a reason that its own record gives. It's at 2c (0.3333, 0.6667, 0.25). In r²SCAN the guest has moved 0.7 Å off the site of the N that it replaces, so it isn't a plain substitution. Our conductivity of pure β-Si3N4 is 1.5 to 2 times the measured one.", "r²SCAN": 61.7, "HSE06": 60.1, "PBEsol": 60.0}, {"member": "a charge of −2", "note": "It's rough in HSE06 and PBEsol, for a reason that its own record gives. It's at 2c (0.3333, 0.6667, 0.25). In r²SCAN the guest has moved 1.2 Å off the site of the N that it replaces, so it isn't a plain substitution, and is more like an interstitial beside a vacancy. Our conductivity of pure β-Si3N4 is 1.5 to 2 times the measured one.", "r²SCAN": 51.4, "HSE06": 52.7, "PBEsol": 51.2}], "agreement": {"margin": 1.0, "all methods": {"on_each_member's_sign": {"agree": 3, "disagree": 0}, "on_each_pair's_order": {"agree": 2, "disagree": 0, "too_close_to_tell": 1}}, "HSE06 against r²SCAN": {"on_each_member's_sign": {"agree": 3, "disagree": 0}, "on_each_pair's_order": {"agree": 2, "disagree": 0, "too_close_to_tell": 1}, "mean_difference": 0.833, "mean_absolute_difference_as_percent_of_the_mean_size": 3.5, "mean_absolute_difference_in_changes_between_members_as_percent_of_their_mean_size": 38.3}, "PBEsol against r²SCAN": {"on_each_member's_sign": {"agree": 3, "disagree": 0}, "on_each_pair's_order": {"agree": 2, "disagree": 0, "too_close_to_tell": 1}, "mean_difference": -0.533, "mean_absolute_difference_as_percent_of_the_mean_size": 1.3, "mean_absolute_difference_in_changes_between_members_as_percent_of_their_mean_size": 17.4}}}, {"quantity": "the guest's mean stiffness against being moved alone, as a change in per cent from that of the atom that it replaces", "methods_and_checks": ["Each value is from VASP's force constants in that method, our T-matrix for one defect, and phono3py's Boltzmann equation, with our own sum over the three lowest branches. HSE06 and PBEsol take part of their force constants from r²SCAN, so the three aren't independent. Scattering by free carriers is left out, and for dopants that give them the measured added resistivity is typically four times r²SCAN's. For other impurities r²SCAN's is typically off by a factor of 1.6, either way. Both missed our pass mark of 1.5."], "members": [{"member": "a charge of +2", "note": "It's rough in every method, for a reason that its own record gives. It's at 2c (0.3333, 0.6667, 0.25). Our conductivity of pure β-Si3N4 is 1.5 to 2 times the measured one.", "r²SCAN": -86.0, "HSE06": -87.0, "PBEsol": -87.0}, {"member": "a charge of 0", "note": "It's rough in every method, for a reason that its own record gives. It's at 2c (0.3333, 0.6667, 0.25). In r²SCAN the guest has moved 0.7 Å off the site of the N that it replaces, so it isn't a plain substitution. Our conductivity of pure β-Si3N4 is 1.5 to 2 times the measured one.", "r²SCAN": -68.0, "HSE06": -68.0, "PBEsol": -70.0}, {"member": "a charge of −2", "note": "It's rough in HSE06 and PBEsol, for a reason that its own record gives. It's at 2c (0.3333, 0.6667, 0.25). In r²SCAN the guest has moved 1.2 Å off the site of the N that it replaces, so it isn't a plain substitution, and is more like an interstitial beside a vacancy. Our conductivity of pure β-Si3N4 is 1.5 to 2 times the measured one.", "r²SCAN": -76.0, "HSE06": -77.0, "PBEsol": -77.0}], "agreement": {"margin": 2.0, "all methods": {"on_each_member's_sign": {"agree": 3, "disagree": 0}, "on_each_pair's_order": {"agree": 3, "disagree": 0}}, "HSE06 against r²SCAN": {"on_each_member's_sign": {"agree": 3, "disagree": 0}, "on_each_pair's_order": {"agree": 3, "disagree": 0}, "mean_difference": -0.667, "mean_absolute_difference_as_percent_of_the_mean_size": 0.9, "mean_absolute_difference_in_changes_between_members_as_percent_of_their_mean_size": 5.6}, "PBEsol against r²SCAN": {"on_each_member's_sign": {"agree": 3, "disagree": 0}, "on_each_pair's_order": {"agree": 3, "disagree": 0}, "mean_difference": -1.33, "mean_absolute_difference_as_percent_of_the_mean_size": 1.7, "mean_absolute_difference_in_changes_between_members_as_percent_of_their_mean_size": 5.6}}}]}